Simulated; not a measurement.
{"formula": "Nb2SnC", "space_group": "P6_3/mmc", "property": "phonon spectrum", "method": {"name": "harmonic phonons by finite displacements in r²SCAN", "program": "The DFT code for the forces and phonopy 4.13 for the interpolation, with our own scripts for the force constants and sums", "known_error": "In our tests on crystals that r²SCAN makes metals without moments, the entropy at 298 K was typically 2% from the measured one and at worst 13% too low (13 crystals), the highest optical frequency at Γ, without any longitudinal shift, typically 4% and at worst 14% (14), and the zone's boundary wasn't tested."}, "notes": ["The force constants are from frozen waves at 8 distinct wavevectors, on a superlattice that is at least 13 Å across.", "The electrons are smeared by 0.15 eV, which weakens any anomaly that comes from the Fermi surface.", "The sums over the modes are given whether or not the crystal survives to each temperature, and leave out anharmonicity, thermal expansion and the electrons' part.", "The k-points can move a metal's low modes far: in our tests a denser mesh raised one by half in one metal, and made a large imaginary one real in another.", "An instability that the Fermi surface causes between the calculated wavevectors could be missed, as could a weak one to a uniform strain.", "The Debye temperature is that of a Debye spectrum with the same mean frequency, and can lie far from the usual one, which rests on the sound waves.", "The dispersion's lines are in the reciprocal axes of the conventional cell, and run from Γ up to the wave that doubles the primitive cell. A point with * is interpolated, which is least sure for the lowest branches, and can make a real mode imaginary.", "The values leave out spin–orbit coupling."], "values": {"has_imaginary_modes": false, "highest_frequency_cm-1": 622, "optical_frequencies_at_gamma_cm-1": [75, 75, 78, 78, 102, 102, 120, 143, 185, 185, 192, 192, 201, 259, 267, 533, 534, 619, 619, 622, 622], "frequencies_at_zone_boundary_cm-1": {"A": [42, 42, 42, 42, 68, 68, 96, 96, 96, 96, 181, 181, 189, 189, 189, 189, 265, 265, 533, 533, 621, 621, 621, 621], "M": [92, 94, 129, 133, 136, 153, 159, 168, 174, 174, 175, 175, 191, 199, 215, 219, 233, 236, 542, 544, 580, 585, 590, 593], "L": [93, 93, 131, 131, 143, 143, 166, 166, 176, 176, 181, 181, 192, 192, 218, 218, 236, 236, 545, 545, 584, 584, 592, 592]}, "dispersion_cm-1": {"(ζ, 0, 0)": {"ζ = 0": [0, 0, 0, 75, 75, 78, 78, 102, 102, 120, 143, 185, 185, 192, 192, 201, 259, 267, 533, 534, 619, 619, 622, 622], "ζ = 1/8*": [41, 52, 71, 79, 80, 87, 92, 108, 116, 132, 159, 176, 186, 187, 192, 205, 256, 262, 537, 538, 607, 608, 614, 614], "ζ = 1/4": [73, 81, 85, 96, 117, 122, 122, 129, 153, 155, 157, 186, 187, 188, 191, 209, 248, 250, 542, 544, 586, 587, 600, 602], "ζ = 3/8*": [88, 91, 115, 129, 132, 142, 147, 154, 158, 172, 176, 183, 186, 197, 207, 212, 236, 244, 543, 545, 579, 582, 593, 593], "ζ = 1/2": [92, 94, 129, 133, 136, 153, 159, 168, 174, 174, 175, 175, 191, 199, 215, 219, 233, 236, 542, 544, 580, 585, 590, 593]}, "(ζ, ζ, 0)": {"ζ = 0": [0, 0, 0, 75, 75, 78, 78, 102, 102, 120, 143, 185, 185, 192, 192, 201, 259, 267, 533, 534, 619, 619, 622, 622], "ζ = 1/6*": [77, 90, 95, 111, 122, 125, 126, 139, 153, 160, 161, 179, 190, 193, 199, 210, 244, 249, 542, 543, 587, 587, 589, 593], "ζ = 1/4": [100, 107, 126, 128, 130, 141, 154, 159, 164, 170, 174, 180, 205, 206, 208, 211, 235, 241, 536, 538, 576, 577, 581, 582], "ζ = 1/3*": [120, 120, 123, 126, 136, 136, 160, 160, 176, 176, 180, 182, 207, 207, 213, 213, 234, 234, 530, 538, 574, 574, 574, 574], "ζ = 1/2": [92, 94, 129, 133, 136, 153, 159, 168, 174, 174, 175, 175, 191, 199, 215, 219, 233, 236, 542, 544, 580, 585, 590, 593]}, "(0, 0, ζ)": {"ζ = 0": [0, 0, 0, 75, 75, 78, 78, 102, 102, 120, 143, 185, 185, 192, 192, 201, 259, 267, 533, 534, 619, 619, 622, 622], "ζ = 1/8*": [11, 11, 17, 69, 69, 83, 83, 102, 102, 112, 149, 186, 186, 192, 192, 199, 260, 267, 533, 534, 620, 620, 622, 622], "ζ = 1/4*": [22, 22, 34, 61, 61, 88, 88, 99, 101, 101, 160, 187, 187, 191, 191, 195, 262, 267, 533, 534, 620, 620, 622, 622], "ζ = 3/8*": [32, 32, 51, 52, 52, 84, 93, 93, 99, 99, 171, 188, 188, 189, 190, 190, 264, 266, 533, 533, 620, 620, 621, 621], "ζ = 1/2": [42, 42, 42, 42, 68, 68, 96, 96, 96, 96, 181, 181, 189, 189, 189, 189, 265, 265, 533, 533, 621, 621, 621, 621]}}, "density_of_states": {"bin_width_cm-1": 40, "percent_of_modes": [0, 3, 13, 19, 22, 13, 5, 0, 0, 0, 0, 0, 0, 8, 14, 3]}, "mean_frequency_cm-1": 264, "mean_frequency_by_element_cm-1": {"Nb": 189, "Sn": 127, "C": 550}, "debye_temperature_of_the_mean_frequency_K": 506, "widest_gap_cm-1": 263, "branch_groups": [{"branches": 16, "range_cm-1": [0, 219], "kinetic_energy_percent": {"Nb": 61, "Sn": 37}}, {"branches": 2, "range_cm-1": [233, 267], "kinetic_energy_percent": {"Nb": 97}}, {"branches": 2, "range_cm-1": [530, 546], "kinetic_energy_percent": {"C": 95}}, {"branches": 4, "range_cm-1": [573, 622], "kinetic_energy_percent": {"C": 94}}], "zero_point_energy_meV_per_atom": 49.0, "vibrational_free_energy_meV_per_atom": {"50 K": 49, "100 K": 46, "200 K": 32, "298 K": 9, "600 K": -101, "1000 K": -305}, "vibrational_entropy_J_per_K_mol_atoms": {"50 K": 2.0, "100 K": 7.9, "200 K": 18.7, "298 K": 26.6, "600 K": 42.5, "1000 K": 54.8}, "isochoric_heat_capacity_J_per_K_mol_atoms": {"50 K": 5.0, "100 K": 12.3, "200 K": 18.4, "298 K": 21.1, "600 K": 23.8, "1000 K": 24.5}, "isochoric_specific_heat_at_298_K_J_per_g_K": 0.267, "mean_on_site_force_constant_N_per_m": {"Nb": 229, "Sn": 123, "C": 221}, "rms_displacement_along_one_axis_at_298_K_Å": {"Nb": 0.061, "Sn": 0.074, "C": 0.07}, "rms_displacement_along_one_axis_at_0_K_Å": {"Nb": 0.033, "Sn": 0.035, "C": 0.054}, "rms_displacement_by_axis_at_298_K_Å": {"Nb": {"c": 0.06, "perpendicular to c": 0.061}, "Sn": {"c": 0.06, "perpendicular to c": 0.08}, "C": {"c": 0.074, "perpendicular to c": 0.069}}}, "measured": ["Measured: Debye temperature 380 K (211 MAX phase, calorimetric)."], "structure": {"cell": {"a": 3.265, "c": 13.789}, "sites": [["Nb", "4f", "1/3", "2/3", 0.5824], ["Sn", "2c", "1/3", "2/3", 0.25], ["C", "2a", 0, 0, 0]], "relaxed_in": "r²SCAN", "starting_structure": "a calculated one from the Materials Project"}, "ground_state": {"method": "r²SCAN", "program": "dft", "energy_above_hull_meV_per_atom": 0, "magnetic_order": "none"}, "notes_on_the_results": {"notes": ["The zone's boundary is listed only where a wave doubles the cell. The softest mode there has 57% of its kinetic energy on Nb and 39% on Sn, and moves the atoms mostly perpendicular to c."]}, "run_times": {"this_property": ["r²SCAN single point (8 atoms, 1,024 k-points): 16 s on 4 vCPUs (AMD EPYC).", "r²SCAN single point, 32 runs: from 23 s (8 atoms, 1,024 k-points) to 2.8 min (32 atoms, 256 k-points) on 16 vCPUs, summing to 47 min.", "phonopy, phonon spectrum and thermal properties from given force constants (8 atoms): 1 s on 4 vCPUs (AMD EPYC).", "phonopy, phonon density of states from given force constants (8 atoms): 2 s on 4 vCPUs (AMD EPYC).", "phonopy, phonon dispersion from given force constants (8 atoms): 2 s on 4 vCPUs (AMD EPYC).", "Together these used 12 vCPU-hours."]}}